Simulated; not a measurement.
{"formula": "Na3Ir2O6", "space_group": "R-3", "property": "band gap", "method": {"name": "HSE06, without phonons or spin–orbit coupling", "program": "dft", "known_error": "In our one test on a magnet of a 4d or 5d metal HSE06's gap was about 2 eV wider than the measured one, and in 44 magnetic insulators of 3d metals it missed by 0.7 eV on average."}, "notes": ["The least direct gap is taken within one spin.", "HSE06 with spin–orbit coupling isn't set up here for magnets.", "Spin–orbit coupling, which is left out, may change this gap.", "An atomic sphere holds only a third to three quarters of a 4d or 5d ion's spin.", "Coordinates of k are in the reciprocal axes of the conventional cell.", "The remaining notes are on the crystal's structure and ground state.", "The magnetic orders were compared without spin–orbit coupling, which is strong on Ir, and can change which is lowest.", "r²SCAN can choose the wrong magnetic order, or give one to a crystal that really has none."], "caution": "Some of these results are doubtful; see the notes after them.", "structure": {"cell": {"a": 9.745, "c": 10.519}, "sites": [["Na", "18f", 0.0224, 0.3951, 0.3608], ["Ir", "3a", 0, 0, 0], ["Ir", "3b", 0, 0, 0.5], ["Ir", "6c", 0, 0, 0.2405], ["O", "18f", 0.0141, 0.1554, 0.3686], ["O", "18f", 0.0211, 0.1688, 0.8811]], "relaxed_in": "r²SCAN", "starting_structure": "a guess, made by putting other elements into another crystal's structure, and relaxing or resizing it with learned potentials"}, "values": {"band_gap_eV": 0.93, "gap_type": "indirect", "valence_top_at": "zone-boundary point k = (0, 1, 0.5)", "conduction_bottom_at": "Γ", "least_direct_gap_eV": 1.07, "least_direct_gap_at": "zone-boundary point k = (0.5, 0, 0.5)", "band_gap_with_spin_orbit_eV": null, "sizes_of_the_largest_moments_within_atomic_spheres_μB": {"Ir": 0.66, "O": 0.19}}, "ground_state": {"method": "r²SCAN", "program": "dft", "energy_above_hull_meV_per_atom": 74, "band_gap_eV": 0.14, "band_gap_with_spin_orbit_eV": 0.0, "magnetic_order": "ferrimagnetic"}, "notes_on_the_results": {"notes": ["Both edges belong to the spin of the negative moments.", "HSE06 can hold up moments and open a false gap in a compound of a 4d or 5d metal that is really a metal, as many ruthenates and molybdates are.", "The remaining notes are on the crystal's structure and ground state.", "In its magnetic order, a distortion shifts atoms by up to 0.02 Å, which is averaged out in the structure that is given.", "Spin–orbit coupling takes the ground state's largest spin moment from 0.43 to 0.14 μB."]}, "run_times": {"this_property": ["HSE06 single point with band energies, 3 runs (22 atoms, 32 k-points, spin-polarised): from 60 s to 1.9 min (both of those: bands at 2 k-points) on 16 vCPUs, summing to 4.5 min.", "PBEsol+U single point, 5 runs (22 atoms, 3×3×3 k-mesh, spin-polarised): 17 to 58 s each on 4 vCPUs (Intel Xeon), summing to 3.0 min.", "PBEsol+U search for the lowest filling of the orbitals (22 atoms, 3×3×3 k-mesh, spin-polarised, light settings): 3.5 min on 4 vCPUs (Intel Xeon).", "Together these used 98 vCPU-minutes."]}}